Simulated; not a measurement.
{"formula": "Y2CuZn4Al3", "space_group": "P-4m2", "property": "relaxed structure and formation energy", "method": {"name": "r²SCAN", "program": "dft", "known_error": "On alloys and other crystals with few anions or none in our tests, it missed measured formation enthalpies by 0.05 eV per atom and volumes by 1.5% on average. Its competing phases and elements may have used any of our builds. Put on one zero, their energies agreed within 0.13 meV per atom in nine of ten, but about one magnetic run in fifty ended in another state."}, "notes": ["A learned potential took the relaxation's first steps, and DFT finished it. No distortion of lower symmetry was looked for, except any that an order of spins or orbitals brings, so the crystal may be unstable against one.", "The hull is built from a list of measured and predicted phases of these elements, in the same method. Most of those were relaxed by a learned potential and then loosely by DFT, which in a few left the potential's cell as it was.", "In our tests the cohesive energies of 22 transition metals missed by 0.4 eV per atom on average, and a compound carries its elements' errors in proportion.", "The states at the Fermi level are averaged over about 0.1 eV.", "A label such as Zn1 counts that element's sites, in the structure's order.", "The formation energy is relative to hcp Y (ferromagnetic in r²SCAN, unlike the real metal; the moments lower that metal by about 40 meV per Y atom), fcc Cu, hcp Zn and fcc Al.", "Our list of phases has no other structure of this formula, so none was compared."], "values": {"formation_energy_eV_per_atom": -0.381, "energy_above_hull_meV_per_atom": 71, "cohesive_energy_eV_per_atom": 3.26, "band_gap_eV": 0.0, "states_at_fermi_level_per_eV_per_atom": 0.32, "unenhanced_sommerfeld_coefficient_mJ_per_K2_per_mol_of_atoms": 0.76, "density_g_per_cm3": 5.41, "volume_Å3_per_atom": 17.91, "magnetic_order": "none", "dimensions_of_bonding": 3, "is_polar": false, "nearest_neighbours_Å": {"Zn–Al": 2.42, "Cu–Zn": 2.48, "Y–Al": 3.16}, "neighbours": {"Y": "6 Al (4 at 3.16 and 2 at 3.31 Å), 8 Zn (4 at 3.16 and 4 at 3.37 Å) and 2 Cu at 3.31 Å", "Cu": "4 Zn at 2.48 Å, 4 Al at 2.92 Å and 4 Y at 3.31 Å [distorted cuboctahedron]", "Zn1 and Zn2": "4 Al at 2.53 Å, 4 Zn at 2.92 Å and 4 Y at 3.37 Å [distorted cuboctahedron]", "Zn3": "3 Al (1 at 2.42 and 2 at 2.48 Å), 2 Cu at 2.48 Å and 4 Y at 3.16 Å", "Al1": "4 Zn at 2.48 Å, 4 Cu at 2.92 Å and 4 Y at 3.31 Å [distorted cuboctahedron]", "Al2": "5 Zn (1 at 2.42 and 4 at 2.53 Å) and 4 Y at 3.16 Å"}, "lowest_mixture_of_other_formulas": [{"formula": "YZn2Al2", "space_group": "I4/mmm", "share_of_atoms": 0.5, "formation_energy_eV_per_atom": -0.467, "structure_is_by_analogy": true}, {"formula": "Y2Cu5Al5", "space_group": "Pmmm", "share_of_atoms": 0.24, "formation_energy_eV_per_atom": -0.481, "structure_is_from": "Alexandria"}, {"formula": "Y3Zn11", "space_group": "Immm", "share_of_atoms": 0.14, "formation_energy_eV_per_atom": -0.381, "structure_is_from": "the Materials Project"}, {"formula": "YZn3", "space_group": "Pnma", "share_of_atoms": 0.12, "formation_energy_eV_per_atom": -0.407, "structure_is_from": "the Materials Project"}], "energy_above_that_mixture_meV_per_atom": 71}, "structure": {"cell": {"a": 4.131, "c": 10.499}, "sites": [["Y", "2g", 0, 0.5, 0.2462], ["Cu", "1a", 0, 0, 0], ["Zn", "1c", 0.5, 0.5, 0.5], ["Zn", "1d", 0, 0, 0.5], ["Zn", "2g", 0, 0.5, 0.8691], ["Al", "1b", 0.5, 0.5, 0], ["Al", "2g", 0, 0.5, 0.6388]], "relaxed_in": "r²SCAN", "before_relaxation": {"source": "a calculated one from the Alexandria database", "space_group": "P-4m2", "cell": {"a": 4.163, "c": 10.6}, "sites": [["Y", "2g", 0, 0.5, 0.2463], ["Cu", "1a", 0, 0, 0], ["Zn", "1c", 0.5, 0.5, 0.5], ["Zn", "1d", 0, 0, 0.5], ["Zn", "2g", 0, 0.5, 0.8687], ["Al", "1b", 0.5, 0.5, 0], ["Al", "2g", 0, 0.5, 0.6394]]}}, "notes_on_the_results": {"notes": ["No lower state came from starting with parallel or opposed spins."]}, "run_times": {"relaxation_and_ground_state": ["The learned potential PET-MAD, first guess at the structure, which DFT may not use (10 atoms): 14 s on 4 vCPUs (AMD EPYC).", "r²SCAN single point, 8 runs (10 atoms): from 10 s (196 k-points, light settings) to 29 s (196 k-points, spin-polarised, light settings) on 4 vCPUs (AMD EPYC), summing to 2.3 min.", "r²SCAN single point, 4 runs (20 atoms, spin-polarised, light settings): from 16 s (98 k-points) to 25 s (108 k-points) on 16 vCPUs (AMD EPYC), summing to 78 s.", "r²SCAN relaxation, 2 runs (10 atoms, 5 steps): 8 s (486 k-points) and 11 s (256 k-points) on 16 vCPUs (AMD EPYC).", "r²SCAN single point with band energies (10 atoms, 256 k-points, bands at 126 k-points): 11 s on 16 vCPUs (AMD EPYC).", "Together these used 39 vCPU-minutes."]}}